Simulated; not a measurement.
{"formula": "C6N2Se2S2Cl2", "space_group": "P2_1/c", "property": "orbital make-up of the electronic states", "method": {"name": "r²SCAN+rVV10, with Löwdin's projections of the states", "program": "our DFT code", "known_error": "In our tests on 61 crystals, our DFT code and VASP agreed within 0.05 eV on a centre and 1 point on a share nine times in ten, but another choice of orbitals often changes a share by 10 to 60% of itself, and typically moves a centre by 0.1 eV, or by 0.3 for an early metal's d and 0.7 for a metal's p."}, "notes": ["Our DFT code projects the states on free atoms' orbitals, made orthogonal by Löwdin's method, and our own script averages over energy, so counts and shares are approximate.", "A shell's centre is the mean energy of the middle 80% of its filled states, over all its element's atoms, and its marks are the means around their 10% and 90% points. Its count includes its share of the bonds, so a formally empty shell has one too.", "Energies are from the valence-band top, and states are counted down to −12 eV. A shell may have gaps between its marks, so its centre is a mean and needn't be a level. Weight in a distant band can pull a mark far out, and the centre too.", "The shares of the highest filled and the lowest empty state are means over any states that are degenerate with them. Those within 0.3 eV can differ, since a flatter band nearby can outweigh that state.", "The rest of the states lies in shells that aren't named, such as most elements' outer s, or in no orbital, as between the atoms.", "These states are calculated without spin–orbit coupling, which would split Se 4p."], "caution": "Some of these results are doubtful; see the notes after them.", "structure": {"cell": {"a": 7.311, "b": 3.926, "c": 17.3, "beta": 113.48}, "sites": [["C", "4e", 0.0186, 0.0674, 0.4238], ["C", "4e", 0.1464, 0.1037, 0.5777], ["C", "4e", 0.1738, 0.1777, 0.5008], ["N", "4e", 0.3329, 0.1627, 0.0021], ["Se", "4e", 0.481, 0.5432, 0.3962], ["S", "4e", 0.3307, 0.2499, 0.1701], ["Cl", "4e", 0.0389, 0.1537, 0.3302]], "relaxed_in": "r²SCAN+rVV10", "starting_structure": "a measured one from the Crystallography Open Database"}, "values": {"filled_shells": {"C 2p": {"electrons_per_atom": 2.4, "centre_eV": -6.7, "lower_mark_eV": -11.0, "upper_mark_eV": -2.2}, "N 2p": {"electrons_per_atom": 3.5, "centre_eV": -4.88, "lower_mark_eV": -8.5, "upper_mark_eV": -2.3}, "Se 4p": {"electrons_per_atom": 3.4, "centre_eV": -4.16, "lower_mark_eV": -8.1, "upper_mark_eV": -0.8}, "S 3p": {"electrons_per_atom": 3.9, "centre_eV": -4.27, "lower_mark_eV": -7.6, "upper_mark_eV": -1.5}, "Cl 3p": {"electrons_per_atom": 5.0, "centre_eV": -4.7, "lower_mark_eV": -7.9, "upper_mark_eV": -2.8}}, "shares_within_0.3_eV_of_the_valence_band_top_percent": {"Se 4p": 45, "S 3p": 19, "N 2p": 16, "C 2p": 15, "Cl 3p": 3, "the rest": 2}, "shares_within_0.3_eV_of_the_conduction_band_bottom_percent": {"N 2p": 34, "C 2p": 28, "Se 4p": 20, "S 3p": 14, "Cl 3p": 1, "the rest": 3}, "shares_of_the_highest_filled_state_percent": {"Se 4p": 43, "S 3p": 20, "N 2p": 17, "C 2p": 15, "Cl 3p": 4, "the rest": 2}, "shares_of_the_lowest_empty_state_percent": {"N 2p": 30, "Se 4p": 29, "C 2p": 23, "S 3p": 15, "the rest": 3}}, "ground_state": {"method": "r²SCAN+rVV10", "program": "our DFT code", "energy_above_hull_meV_per_atom": 294, "magnetic_order": "none"}, "notes_on_the_results": {"notes": ["What a shell has below the lowest energy that is counted, as in the 2s bands of N, O and F, is left out, so its count can be short. That limit may run through a band here, so the marks and centres of C 2p may depend on it.", "The remaining notes are on the crystal's structure and ground state.", "In our tests on crystals of molecules, so narrow a gap in r²SCAN+rVV10 was typically 25 to 40% narrower than HSE06's, which may itself be too narrow."]}, "run_times": {"this_property": ["Our DFT code, r²SCAN+rVV10 single point with density of states (28 atoms, 96 k-points, 448-point k-mesh for the density of states): 59 s on 16 vCPUs (AMD EPYC)."]}}